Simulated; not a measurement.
{"formula": "La8CoRh2", "space_group": "C2/m", "property": "Bader charges", "method": {"name": "r²SCAN, with Bader's analysis of the density", "program": "our DFT code", "known_error": "In our tests on over 100 crystals, our DFT code's and VASP's mean charges of an element differed by 0.01 e in the median, and by about 0.3 e at most, in perchlorates, where our DFT code's match a calculation with all the electrons."}, "notes": ["Sites are numbered by element in the order of the structure's list, and are given only where an element's atoms differ by 0.05 e or more.", "A Bader charge is not an oxidation state: in a salt it's usually smaller, and in an alloy it also counts how the atoms share the space.", "Our own script averages the atoms' charges, and gives any maximum of the density on a bond between two like atoms of a non-metal or metalloid to those atoms.", "The remaining notes are on the crystal's structure and ground state.", "r²SCAN puts the magnetic metals Cr, Fe and Co too low in energy beside many of their compounds, so one that has been made can seem unstable, most of all where that element is among its competing phases."], "caution": "Some of these results are doubtful; see the notes after them.", "structure": {"cell": {"a": 19.444, "b": 3.927, "c": 9.099, "beta": 93.54}, "sites": [["La", "4i", 0.0987, 0, 0.5453], ["La", "4i", 0.154, 0, 0.969], ["La", "4i", 0.2763, 0, 0.6644], ["La", "4i", 0.4901, 0, 0.8068], ["Co", "2a", 0, 0, 0], ["Rh", "4i", 0.3327, 0, 0.2675]], "relaxed_in": "r²SCAN", "starting_structure": "a calculated one from the Alexandria database"}, "values": {"mean_charges_e": null}, "ground_state": {"method": "r²SCAN", "program": "our DFT code", "energy_above_hull_meV_per_atom": 50, "magnetic_order": "ferromagnetic", "kind_of_order_is_decided_in_this_method": false}, "notes_on_the_results": {"notes": ["A run for this analysis departs from the ground state's: a moment differs by 0.18 μB. So one of the two isn't converged, or they are in different states. For that reason its figures, which follow, don't count as the crystal's values.", "Bader charges, in e, as each element's mean: La +0.67, Co −1.55 and Rh −1.89.", "Where an element's atoms differ, their charges by site are: La1 +0.49, La2 +0.97, La3 +0.51 and La4 +0.70.", "The atoms' regions have mean volumes, in Å³, of: La 32.5, Co 24.8 and Rh 30.8.", "The remaining notes are on the crystal's structure and ground state.", "The magnetic order is undecided, since the lowest states are too close to rank with confidence. DFT often gives a metal weak moments that the real one lacks, so this one's may not be real."]}, "run_times": {"this_property": ["Our DFT code, r²SCAN single point with Bader charges (11 atoms, 270 k-points, spin-polarised): 12 min on 16 vCPUs (AMD EPYC)."]}}